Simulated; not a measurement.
{"material": "amorphous Al₃₉Hf₃₇Zr₂₄ oxide", "nominal_atomic_percent": {"Al": 13.9, "Hf": 13.19, "O": 64.35, "Zr": 8.56}, "how_its_cells_were_made": "The learned potential PET-MAD-S 1.6 cooled 6 melts of about 100 atoms (starting temperature 4200 to 4500 K) at 92 to 98 K/ps, with its pressure corrected to DFT's, to 45% of their starting temperature, and then to 300 K in a few ps. VASP, in r²SCAN+rVV10 without spin, then relaxed each glass's atoms and volume at 0 K. Springs kept the hot anions from pairing. So fast a quench leaves more disorder than a real glass has, and the composition may really crystallise or unmix.", "cell": "Number 5 of 6. One cell's values scatter about the glass's.", "atoms_in_the_cell": {"Al": 14, "Hf": 13, "O": 65, "Zr": 9}, "structure": {"method": "A learned potential's quench, last relaxed in r²SCAN+rVV10 by our DFT code.", "cubic_cell_side_angstrom": 10.87, "positions_angstrom": {"Al": [[0.29, 1.62, 7.61], [1.66, 5.67, 5.3], [9.48, 5.59, 7.79], [5.26, 1.58, 4.85], [0.38, 1.18, 4.68], [5.94, 5.96, 10.38], [7.66, 10.59, 0.35], [8.84, 5.32, 0.87], [0.07, 7.09, 0.94], [4.09, 4.09, 3.74], [3.99, 5.81, 1.79], [5.59, 5.05, 7.28], [2.88, 3.62, 6.67], [5.85, 6.76, 4.33]], "Hf": [[6.49, 9.92, 5.89], [0.1, 3.75, 10.19], [0.94, 4.04, 2.55], [9.77, 8.28, 6.97], [9.48, 9.15, 3.46], [5.66, 2.09, 7.71], [4.37, 0.4, 10.52], [1.28, 9.58, 9.43], [7.5, 7.93, 1.16], [7.7, 2.49, 10.13], [4.02, 7.71, 6.62], [3.03, 0.5, 7.22], [2.19, 8.92, 1.51]], "O": [[0.07, 10.75, 3.44], [1.71, 5.15, 7.0], [3.4, 7.4, 1.71], [2.06, 4.45, 9.85], [0.52, 8.12, 8.13], [3.89, 10.05, 1.13], [6.55, 9.86, 1.55], [0.5, 8.14, 2.33], [8.97, 4.04, 10.54], [1.33, 7.71, 10.63], [0.35, 2.64, 1.04], [7.59, 1.72, 8.19], [4.51, 5.22, 0.21], [5.1, 0.15, 7.14], [5.7, 8.58, 7.36], [3.13, 10.14, 9.23], [8.88, 1.01, 0.09], [0.94, 10.37, 0.4], [9.97, 6.35, 6.22], [8.11, 9.42, 7.22], [5.25, 10.86, 4.19], [0.87, 0.02, 8.02], [7.39, 6.33, 5.0], [1.84, 2.34, 7.27], [5.38, 2.89, 3.7], [5.92, 3.31, 9.5], [8.88, 4.58, 2.47], [10.68, 5.47, 9.05], [0.78, 2.52, 3.7], [6.21, 6.0, 8.64], [8.45, 3.75, 4.74], [6.82, 1.3, 5.68], [3.36, 7.15, 8.38], [7.15, 5.81, 0.77], [7.91, 9.62, 4.5], [6.33, 0.63, 10.33], [8.66, 7.06, 8.23], [6.0, 7.72, 10.54], [5.23, 8.42, 4.87], [8.88, 7.3, 3.0], [0.18, 5.31, 1.05], [2.92, 4.41, 2.34], [9.06, 9.84, 1.62], [7.98, 9.18, 10.22], [6.96, 2.82, 1.11], [2.96, 9.44, 6.51], [8.9, 4.03, 7.58], [10.51, 2.3, 9.03], [10.61, 8.82, 5.22], [2.87, 9.46, 3.34], [4.13, 4.12, 7.86], [3.75, 2.07, 0.47], [4.98, 6.05, 5.96], [6.15, 7.65, 2.7], [1.76, 0.4, 5.45], [9.28, 7.02, 0.44], [2.35, 7.28, 5.3], [2.89, 4.31, 5.0], [4.06, 2.12, 6.07], [6.41, 3.65, 6.66], [0.45, 5.36, 4.04], [10.19, 1.57, 6.1], [3.92, 1.67, 8.84], [4.93, 5.56, 3.29], [8.93, 1.59, 2.8]], "Zr": [[9.08, 5.7, 4.32], [3.91, 3.5, 10.02], [1.69, 6.22, 8.79], [8.35, 2.63, 6.4], [1.73, 9.28, 4.9], [7.05, 8.14, 8.76], [10.31, 0.8, 1.55], [7.59, 2.98, 2.91], [5.06, 9.38, 2.83]]}}, "density": {"method": "The volume that VASP's r²SCAN+rVV10 gave after the learned potential's quench.", "known_error": "It was 4% from the measured density (root mean square) in 45 oxide glasses and dense films.", "g_per_cm3": 5.89}, "thermal_conductivity": {"method": "Calculated by the harmonic theory of Allen and Feldman, in r²SCAN+rVV10 without spin, by our plane-wave PAW DFT code. That relaxed the cell's atoms again at its volume, to 0.003 eV/Å, and found its force constants by perturbation theory, at 500 eV and Γ. They were interpolated to 4×4×4 wavevectors, with the long-ranged forces of the Born charges. A mode's diffusivity sums its couplings to the others by the heat flux, and we gave that sum's delta function a Gaussian's standard deviation of 1.2 meV, which is four spacings of the lower half of the modes. The modes have Bose–Einstein statistics, and the structure is frozen at every temperature. Anharmonicity, the long free paths of sound waves, any electrons' heat and a film's interfaces are left out.", "known_error": "It usually reads low, and it failed its check on films. For about 55 bulk oxide glasses at room temperature, it gave a median 0.8 of the measured value, and 0.65 to 1.1 for eight in ten. About a quarter of those were measured as diffusivities, which we multiplied by our own heat capacities. For 19 oxide and nitride films the median was 0.8 too, but that range was 0.5 to 1.6, and it predicted the changes between one laboratory's films no better than assuming none. In–Zn and In–Ga–Zn oxides read 0.45 to 0.75, and no oxide of Hf or Zr could be checked. Other temperatures are nearly unchecked, and the cold values can be much lower still, as Si₃N₄'s was at 100 K.", "at_300_k_w_per_m_k": 0.831, "along_x_y_and_z_at_300_k_w_per_m_k": [0.836, 0.836, 0.822], "by_temperature_w_per_m_k": {"100 K": 0.395, "150 K": 0.556, "200 K": 0.677, "250 K": 0.766, "300 K": 0.831, "400 K": 0.915, "500 K": 0.963, "600 K": 0.993}}, "dielectric_response": {"method": "Perturbation theory in r²SCAN+rVV10 by our DFT code, on a shifted 2×2×2 mesh, with the ions' part from the harmonic modes at Γ. One soft mode can dominate that part in a cell.", "known_error": "These weren't themselves checked against measurements. In 356 oxide cells both constants were a median 2% above those of a method in VASP, whose static constant erred by about 25% against measured oxides. That one was 1.6 to 1.8 times too high for five of nine films with much La or Zr, and only 0.4 to 0.6 of the four highest measured constants, those of Nb₂O₅, SrTa₂O₆, LaLuO₃ and a bismuth borate.", "electronic_dielectric_constant": 3.68, "static_dielectric_constant": 15.7, "mean_born_charges_e": {"Al": 2.9, "Hf": 4.73, "O": -2.25, "Zr": 4.92}}, "run_times": ["r²SCAN+rVV10 relaxation, perturbation theory with a field and Allen–Feldman sums in our DFT code (101 atoms): 647 s on 16 vCPUs (AMD EPYC)."]}